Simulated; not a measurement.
{"formula": "Ba8As5O", "space_group": "I-4", "property": "plasma frequency and Fermi velocity", "method": {"name": "r²SCAN+rVV10", "program": "The DFT code and BoltzTraP2 26.3.1", "known_error": "In our tests on 28 metals, its plasma frequencies missed the measured ones by 13% in the median and were mostly too high, most of all in the magnets Fe and FeSn, at 1.7 and 2.6 times the measured."}, "notes": ["BoltzTraP2 interpolated the bands from 186 irreducible k-points. The sums over the Fermi surface are at 300 K, without spin–orbit coupling. The plasma frequency is Drude's, unscreened. All electrons are taken to have one mean free path λ, which isn't calculated. Correlations that make electrons heavier are left out."], "structure": {"cell": {"a": 9.659, "c": 10.015}, "sites": [["Ba", "8g", 0.0555, 0.2163, 0.2991], ["Ba", "8g", 0.0774, 0.3164, 0.9297], ["As", "2a", 0, 0, 0], ["As", "8g", 0.1288, 0.2524, 0.6171], ["O", "2c", 0, 0.5, 0.25]], "relaxed_in": "r²SCAN+rVV10", "starting_structure": "a calculated one from the Alexandria database"}, "values": {"plasma_frequency_eV": 1.24, "rms_fermi_velocity_1e5_m_per_s": 1.62, "resistivity_times_mean_free_path_1e-16_ohm_m2": 57.4, "lowest_plasma_frequency_eV": 0.92, "highest_plasma_frequency_eV": 1.37, "resistivity_times_mean_free_path_along_best_axis_1e-16_ohm_m2": 48.9, "resistivity_times_mean_free_path_along_worst_axis_1e-16_ohm_m2": 88.2}, "ground_state": {"method": "r²SCAN+rVV10", "program": "dft", "energy_above_hull_meV_per_atom": 115, "magnetic_order": "none"}, "notes_on_the_results": {"notes": ["The plasma frequency is 1.37 eV in the ab plane and 0.92 along c, with a root mean square of 1.24. On their own k-mesh, these sums have 0.75 states per eV and atom at the Fermi level.", "The resistivity times λ is 48.9 × 10⁻¹⁶ Ω m² in the ab plane and 88.2 along c, with a harmonic mean of 57.4.", "The remaining notes are on the crystal's structure and ground state.", "The ground state's Fermi level lies about 0.3 eV below a gap of about 1.1 eV, with 1 hole between them for every 14 atoms."]}, "run_times": {"this_property": ["r²SCAN+rVV10 single point with band energies, 5 runs (14 atoms, 96 k-points): from 17 s (bands at 32 k-points) to 46 s (bands at 186 k-points) on 16 vCPUs, summing to 2.9 min.", "BoltzTraP2, band interpolation and Boltzmann transport, 3 runs (14 atoms, 6 bands): from 3 s (32 irreducible k-points) to 3 s (186 irreducible k-points) on 4 vCPUs (AMD EPYC), summing to 9 s.", "Together these used 46 vCPU-minutes."]}}